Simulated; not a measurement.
{"formula": "ZnAlSn", "space_group": "P4/nmm", "property": "relaxed structure and formation energy", "method": {"name": "r²SCAN", "program": "dft", "known_error": "On alloys and other crystals with few anions or none in our tests, it missed measured formation enthalpies by 0.05 eV per atom and volumes by 1.5% on average. Its competing phases and elements may have used any of our builds. Put on one zero, their energies agreed within 0.13 meV per atom in nine of ten, but about one magnetic run in fifty ended in another state."}, "notes": ["A learned potential took the relaxation's first steps, and DFT finished it. No distortion of lower symmetry was looked for, except any that an order of spins or orbitals brings, so the crystal may be unstable against one.", "The values with spin–orbit coupling rest on a further run, with no atom moved. All the others leave it out.", "The hull is built from a list of measured and predicted phases of these elements, in the same method. Most of those were relaxed by a learned potential and then loosely by DFT, which in a few left the potential's cell as it was.", "The states at the Fermi level are averaged over about 0.1 eV.", "The formation energy is relative to hcp Zn, fcc Al and grey Sn.", "Our list of phases has no other structure of this formula, so none was compared.", "r²SCAN puts grey tin, the reference for Sn, about 0.1 eV per atom too far below white tin, the metal (against the real difference in Mehl et al., arXiv:2010.07168). So a metal's formation energy can be about 0.1 eV too high for each Sn atom, as our fit to measured intermetallics also finds, with a wide scatter. That changes its energy above the hull only where elemental Sn is a competing phase."], "structure": {"origin_choice": 2, "cell": {"a": 4.082, "c": 7.002}, "sites": [["Zn", "2c", 0.25, 0.25, 0.2465], ["Al", "2a", 0.75, 0.25, 0], ["Sn", "2c", 0.25, 0.25, 0.6443]], "relaxed_in": "r²SCAN", "before_relaxation": {"source": "a calculated one from the Alexandria database", "space_group": "P4/nmm", "origin_choice": 2, "cell": {"a": 4.105, "c": 7.152}, "sites": [["Zn", "2c", 0.25, 0.25, 0.2433], ["Al", "2a", 0.75, 0.25, 0], ["Sn", "2c", 0.25, 0.25, 0.6428]]}}, "values": {"formation_energy_eV_per_atom": 0.139, "energy_above_hull_meV_per_atom": 139, "cohesive_energy_eV_per_atom": 2.64, "band_gap_eV": 0.0, "states_at_fermi_level_per_eV_per_atom": 0.39, "unenhanced_sommerfeld_coefficient_mJ_per_K2_per_mol_of_atoms": 0.91, "density_g_per_cm3": 6.01, "volume_Å3_per_atom": 19.45, "magnetic_order": "none", "formation_energy_with_spin_orbit_eV_per_atom": 0.141, "band_gap_with_spin_orbit_eV": 0.0, "states_at_fermi_level_with_spin_orbit_per_eV_per_atom": 0.39, "dimensions_of_bonding": 3, "is_polar": false, "nearest_neighbours_Å": {"Zn–Al": 2.67, "Zn–Sn": 2.78}, "neighbours": {"Zn": "4 Al at 2.67 Å and 5 Sn (1 at 2.78 and 4 at 2.99 Å)", "Al": "4 Zn at 2.67 Å, 4 Al at 2.89 Å and 4 Sn at 3.22 Å [cuboctahedron]", "Sn": "5 Zn (1 at 2.78 and 4 at 2.99 Å), 4 Al at 3.22 Å and 4 Sn at 3.52 Å"}, "lowest_mixture_of_other_formulas": [{"formula": "Al", "share_of_atoms": 0.333}, {"formula": "Sn", "share_of_atoms": 0.333}, {"formula": "Zn", "share_of_atoms": 0.333}], "energy_above_that_mixture_meV_per_atom": 139}, "notes_on_the_results": {"notes": ["No lower state came from starting with parallel spins."]}, "run_times": {"relaxation_and_ground_state": ["The learned potential PET-MAD, first guess at the structure, which DFT may not use (6 atoms): 12 s on 4 vCPUs (AMD EPYC).", "r²SCAN single point, 5 runs (6 atoms): from 6 s (294 k-points, light settings) to 10 s (720 k-points) on 4 vCPUs, summing to 39 s.", "r²SCAN relaxation (6 atoms, 384 k-points, 7 steps): 16 s on 4 vCPUs (AMD EPYC).", "r²SCAN relaxation (6 atoms, 720 k-points, 9 steps): 11 s on 16 vCPUs (AMD EPYC).", "r²SCAN single point with band energies (6 atoms, 384 k-points, bands at 175 k-points): 12 s on 4 vCPUs (AMD EPYC).", "r²SCAN single point with density of states (6 atoms, 144 k-points, 1,152-point k-mesh for the density of states): 12 s on 4 vCPUs (AMD EPYC).", "r²SCAN+SOC single point with density of states (6 atoms, 144 k-points, 1,152-point k-mesh for the density of states): 11 s on 16 vCPUs (AMD EPYC).", "Together these used 12 vCPU-minutes."]}}